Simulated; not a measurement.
{"formula": "Mg6Si2N", "space_group": "Fm-3m", "property": "electric field gradients and quadrupole couplings", "method": {"name": "r²SCAN", "program": "dft", "known_error": "In our tests on 74 crystals, 83 quadrupole couplings of various elements lay typically 10% from the measured ones, and within 25% four times in five, though small ones can be far off."}, "notes": ["The gradients are for atoms at rest. Vzz is the tensor's principal value of largest size. A coupling is the size of eQVzz/h, for the isotope's tabulated quadrupole moment Q (Stone, IAEA, INDC(NDS)-0833, 2021)."], "structure": {"cell": {"a": 8.46}, "sites": [["Mg", "24e", 0.2465, 0, 0], ["Si", "8c", 0.25, 0.25, 0.25], ["N", "4a", 0, 0, 0]], "relaxed_in": "r²SCAN", "starting_structure": "a guess, made by putting other elements into a known structure and scaling its cell"}, "values": {"sites": {"Mg": {"Vzz_1e21_V_per_m2": -2.24, "asymmetry": 0.0, "Vzz_axis": "along ⟨100⟩ (towards a neighbouring N)", "isotope": "25Mg", "quadrupole_coupling_size_MHz": 10.8, "highest_NQR_line_MHz": 3.23}, "Si": {"Vzz_1e21_V_per_m2": 0.0}, "N": {"Vzz_1e21_V_per_m2": 0.0}}}, "ground_state": {"method": "r²SCAN", "program": "dft", "energy_above_hull_meV_per_atom": 128, "magnetic_order": "none"}, "notes_on_the_results": {"notes": ["Among the atoms of Mg, Vzz lies along 3 different directions."]}, "run_times": {"this_property": ["r²SCAN single point with electric field gradients, 2 runs (9 atoms): 7 s (11×11×11 k-mesh) and 11 s (14×14×14 k-mesh) on 4 vCPUs (Intel Xeon)."]}}